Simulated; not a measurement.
{"formula": "CaCu2Al2", "space_group": "P4/nmm", "property": "optical response and colour of a metal", "method": {"name": "r²SCAN", "program": "dft", "known_error": "In our tests on 21 metals, its reflectance near 633 nm missed the measured one by 4 percentage points in the median, but by 19 to 28 in copper, TiN and AuAl₂, and in an earlier test by 38 in VN."}, "notes": ["The spectrum is that of independent particles, without local fields or spin–orbit coupling. The free electrons' damping isn't calculated, but taken as 0.1 eV. The transitions between bands are smeared by 0.1 eV, and their lifetimes, which would smooth peaks and dips, are left out.", "A reflectance is a flat surface's at normal incidence, and the colour is that of its mirror reflection in daylight. They and ε are means over polarisations. The film is free-standing and has that mean ε, and the sunlight is AM1.5G. The sphere is far smaller than the wavelength, and a value for a range is a mean over photon energy.", "r²SCAN puts the filled d bands of Cu too high, so any transitions from them begin too low, in a true metal by some tenths of an eV.", "The lowest plasmon is taken as the first energy at which ε₁ rises through zero with an ε₂ under 2, or under 5 if that zero is sharp. The strongest peak of energy loss can lie far higher. Over 8 eV ε₁ often grazes zero, so the plasmon can be many eV wide, and another zero could have counted. Its energy hasn't been tested against measurement."], "caution": "The crystal's structure or ground state is in some doubt; see the notes after the results.", "values": {"unscreened_plasma_energy_of_free_electrons_eV": 5.87, "least_unscreened_plasma_energy_over_polarisations_eV": 4.77, "polarisation_of_plasmon_and_onset": "across c", "lowest_plasmon_eV": 12.97, "interband_onset_eV": null, "reflectance_percent": {"450 nm": 65, "550 nm": 71, "633 nm": 75, "650 nm": 74}, "permittivity_at_633_nm": {"ε1": -15, "ε2": 13}, "interband_ε2": {"0.5 eV": 101, "0.75 eV": 48, "1 eV": 24, "1.25 eV": 20, "1.5 eV": 14, "2 eV": 11, "3 eV": 4.9, "5 eV": 5.5}, "plasmonic_quality_−ε1/ε2_at_633_nm": 1.2, "colour_CIELAB": {"L*": 87, "a*": 3, "b*": 7, "C*": 7}, "sunlight_absorbed_by_an_opaque_piece_percent": 25, "daylight_through_a_10_nm_film_percent": 37, "width_of_hyperbolic_range_eV": 0.0, "absorption_of_a_small_sphere_in_water_um2_per_um3": {"400 to 700 nm": 29, "700 to 1350 nm": 3.7}, "mean_interband_ε2_from_800_to_2500_nm": 34}, "structure": {"origin_choice": 2, "cell": {"a": 4.176, "c": 10.202}, "sites": [["Ca", "2c", 0.25, 0.25, 0.247], ["Cu", "2a", 0.75, 0.25, 0], ["Cu", "2c", 0.25, 0.25, 0.635], ["Al", "2b", 0.75, 0.25, 0.5], ["Al", "2c", 0.25, 0.25, 0.8773]], "relaxed_in": "r²SCAN", "starting_structure": "a calculated one from the Alexandria database"}, "ground_state": {"method": "r²SCAN", "program": "dft", "energy_above_hull_meV_per_atom": 58, "magnetic_order": "none"}, "notes_on_the_results": {"notes": ["The free electrons' plasma energy is 5.87 eV (6.3 across c and 4.8 along c). The plasmon is given for light polarised across c, where the crystal conducts best. With the transitions between bands, the lowest plasmon lies at 12.97 eV, where that polarisation's ε₁ rises through zero and ε₂, with the free electrons' part, is 0.59. By axis, the lowest plasmons are: none under 8 eV across c and 3.05 eV along c.", "Up to 8 eV, the mean ε₂ of the transitions between bands has a local peak of 7.9 at 3.7 eV. For light polarised across c, the ε₂ of the transitions between bands is already over 1 at 0.3 eV, the lowest energy that is looked at, so no onset is given. A clear window, in which it stays under 1 just above the plasmon, is looked for only where the plasmon lies under 5 eV.", "At 633 nm, depending on the polarisation, it reflects 72% across c and 79% along c, a contrast of 7 points.", "Between 0.5 and 5 eV, a small sphere of it in water absorbs with its most prominent peak at 2.88 eV, where its cross-section for each volume is 61 μm² per μm³ and ε is −2.9 + 2.7i for the polarisation that absorbs most. By 5 eV that cross-section has risen further, to 95. The sphere's plasmon needs ε₁ near −3.5 and a small ε₂.", "From 3.06 eV to 3.66 eV, ε₁ is negative for one polarisation and positive for another. But to count as hyperbolic it has to be larger in size than ε₂ in both, and no such range is 0.05 eV wide. Within that stretch it comes nearest at 3.20 eV, where ε is −3.1 + 6.1i across c and 1.8 + 5.0i along c.", "The remaining notes are on the crystal's structure and ground state.", "Another structure of this formula, one from Alexandria in space group I4/mmm, lies 13 meV per atom below the crystal."]}, "run_times": {"this_property": ["r²SCAN single point with independent-particle optics (10 atoms, 384 k-points, 192-point k-mesh for the optics, 121 bands, k·p interpolation between the k-points): 2.6 min on 4 vCPUs (Intel Xeon)."]}}